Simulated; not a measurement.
{"formula": "Sc3Fe2Sn4", "space_group": "C2/m", "property": "altermagnetism and spin splitting", "method": {"name": "r²SCAN", "program": "dft", "known_error": "Its classing of a given order agreed with a second analysis for all 137 antiferromagnets in our tests, so it is as sure as the calculated order and structure."}, "notes": ["The values leave out spin–orbit coupling.", "The remaining notes are on the crystal's structure and ground state.", "r²SCAN puts the magnetic metals Cr, Fe and Co too low in energy beside many of their compounds, so one that has been made can seem unstable, most of all where that element is among its competing phases.", "r²SCAN can give a metal moments that are too large, or that the real one lacks, and can choose the wrong order."], "caution": "The crystal's structure or ground state is in some doubt; see the notes after the results.", "structure": {"cell": {"a": 11.69, "b": 4.138, "c": 8.246, "beta": 106.64}, "sites": [["Sc", "2a", 0, 0, 0], ["Sc", "4i", 0.3714, 0, 0.3134], ["Fe", "4i", 0.2872, 0, 0.5869], ["Sn", "4i", 0.069, 0, 0.3745], ["Sn", "4i", 0.3033, 0, 0.9164]], "relaxed_in": "r²SCAN", "starting_structure": "a guess, made by putting other elements into a structure that a learned potential had relaxed, and scaling its cell"}, "values": {"is_altermagnet": false, "largest_spin_moment_within_a_sphere_μB": 2.66}, "ground_state": {"method": "r²SCAN", "program": "dft", "energy_above_hull_meV_per_atom": 102, "magnetic_order": "antiferromagnetic"}, "notes_on_the_results": {"notes": ["In the calculated order, spins are parallel out to 4.14 Å, and opposed in all of the Fe–Fe pairs at 5.56 Å and in all at 6.20 Å. The real crystal's pattern can be another.", "It isn't an altermagnet, since a translation takes one spin's atoms to the other's, which makes the two spins' bands the same at every k-point. None of the orders that were searched is one.", "The remaining notes are on the crystal's structure and ground state.", "The crystal's relaxation moved far from the starting structure."]}}